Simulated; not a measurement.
{"formula": "Ag2ZnGeS4", "space_group": "Pmn2_1", "property": "electric field gradients and quadrupole couplings", "method": {"name": "r²SCAN", "program": "dft", "known_error": "In our tests on 74 crystals, 83 quadrupole couplings of various elements lay typically 10% from the measured ones, and within 25% four times in five, though small ones can be far off."}, "notes": ["The gradients are for atoms at rest. Vzz is the tensor's principal value of largest size. A coupling is the size of eQVzz/h, for the isotope's tabulated quadrupole moment Q (Stone, IAEA, INDC(NDS)-0833, 2021). A site's number counts its element's sites in the structure's order.", "The remaining notes are on the crystal's structure and ground state.", "r²SCAN puts Cu's and Ag's filled d levels too high, so such a compound's gap is typically 0.6 to 1.1 eV too narrow, and can close."], "caution": "Some of these results are doubtful; see the notes after them.", "structure": {"cell": {"a": 7.454, "b": 7.086, "c": 6.503}, "sites": [["Ag", "4b", 0.242, 0.1668, 0], ["Zn", "2a", 0, 0.3572, 0.4791], ["Ge", "2a", 0, 0.6607, 0.9846], ["S", "2a", 0, 0.3774, 0.8408], ["S", "2a", 0, 0.6516, 0.3269], ["S", "4b", 0.2446, 0.823, 0.8866]], "relaxed_in": "r²SCAN", "starting_structure": "a calculated one from the Alexandria database"}, "values": {"sites": {"Ag": {"Vzz_1e21_V_per_m2": 5.21, "asymmetry": 0.81}, "Zn": {"Vzz_1e21_V_per_m2": 1.5, "asymmetry": 0.61, "Vzz_axis": "at 76° to its shortest bond (to S)", "isotope": "67Zn", "quadrupole_coupling_size_MHz": 4.41, "highest_NQR_line_MHz": 1.25}, "Ge": {"Vzz_1e21_V_per_m2": -1.18, "asymmetry": 0.99, "isotope": "73Ge", "quadrupole_coupling_size_MHz": 5.59, "highest_NQR_line_MHz": 0.852}, "S1": {"Vzz_1e21_V_per_m2": 13.7, "asymmetry": 0.75, "isotope": "33S", "quadrupole_coupling_size_MHz": 23.0, "highest_NQR_line_MHz": 12.6}, "S2": {"Vzz_1e21_V_per_m2": 14.3, "asymmetry": 0.61, "isotope": "33S", "quadrupole_coupling_size_MHz": 23.9, "highest_NQR_line_MHz": 12.7}, "S3": {"Vzz_1e21_V_per_m2": 12.0, "asymmetry": 0.38, "isotope": "33S", "quadrupole_coupling_size_MHz": 20.1, "highest_NQR_line_MHz": 10.3}}}, "ground_state": {"method": "r²SCAN", "program": "dft", "energy_above_hull_meV_per_atom": 13, "magnetic_order": "none"}, "notes_on_the_results": {"notes": ["Where the asymmetry is near 1, Vzz's sign and axis say little.", "The remaining notes are on the crystal's structure and ground state.", "The crystal lies 13 meV per atom above another structure of this formula, one from the Materials Project in space group I-4."]}, "run_times": {"this_property": ["r²SCAN single point with electric field gradients (16 atoms, 120 k-points): 32 s on 4 vCPUs (AMD EPYC)."]}}